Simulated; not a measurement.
{"formula": "ZnFe2O4", "space_group": "Fd-3m", "property": "relaxed structure and ground state", "method": {"name": "PBE", "program": "VASP 6.6.1", "in_general": "The crystal is relaxed with density functional theory in VASP, a plane-wave PAW code, using PBE, a GGA functional, with spin. DFT starts from a learned potential's guess (PET-MAD or PET-OMat) where that lies near the starting structure, and from the starting structure too where the guess goes far. A few collinear magnetic orders are tried wherever a moment survives, and the relaxation keeps the starting symmetry unless such an order lowers it. All this is at 0 K, for perfectly ordered crystals, without zero-point energy, spin–orbit coupling, a Hubbard U or long-range dispersion forces. VASP gives the energies, forces and stresses, and our own optimiser moves the atoms and the cell, with the stress corrected for the finite cutoff."}, "structure": {"origin_choice": 2, "cell": {"a": 8.495}, "sites": [["Zn", "8a", 0.125, 0.125, 0.125], ["Fe", "16d", 0.5, 0.5, 0.5], ["O", "32e", 0.2608, 0.2608, 0.2608]], "relaxed_in": "PBE", "starting_structure": "a measured one from the Crystallography Open Database", "before_relaxation": {"space_group": "Fd-3m", "origin_choice": 2, "cell": {"a": 8.441}, "sites": [["Zn", "8a", 0.125, 0.125, 0.125], ["Fe", "16d", 0.5, 0.5, 0.5], ["O", "32e", 0.2605, 0.2605, 0.2605]]}}, "values": {"volume_Å3_per_atom": 10.95, "density_g_per_cm3": 5.22, "formation_energy_eV_per_atom": -1.254, "band_gap_eV": 0.36, "least_direct_gap_eV": 0.36, "magnetic_order": "antiferromagnetic", "net_spin_moment_μB_per_formula_unit": 0.0, "largest_atomic_spin_moment_μB": 3.62}, "measured": ["Measured at an unlisted temperature: a = 8.441 Å (Levy et al., Physics and Chemistry of Minerals, 2000; COD 9006893). The relaxed volume is 1.9% larger. In the measured cell, the relaxed fractional coordinates put every atom within 0.01 Å of its measured place."], "notes_on_the_results": {"notes": ["Relaxed ZnFe₂O₄: space group Fd-3m, 14 atoms in the primitive cell, 10.95 Å³ per atom, 5.22 g/cm³", "Neighbours: Zn has 4 O at 2.00 Å [ZnO₄ tetrahedron]. Fe has 6 O at 2.04 Å [FeO₆ octahedron, angles 85 to 95°]. O has 1 Zn at 2.00 Å and 3 Fe at 2.04 Å. The shortest Fe–Fe distance is 3.00 Å, Zn–Fe 3.52 Å and Zn–Zn 3.68 Å.", "Formation energy: −1.254 eV per atom, from hcp Zn (space group P6_3/mmc), ferromagnetic bcc Fe (space group Im-3m) and O₂ molecules.", "Magnetism: antiferromagnetic, with no net moment. Spins are opposed in 2/3 of the Fe–Fe pairs at 3.00 Å. The spins form (210) layers 0.9 Å apart, two up and two down. The moments within atomic spheres, whose radii are about 0.4 of each atom's shortest bond and so grow with it, are Fe ±3.62, O ±0.08 μB.", "This is the lowest state found from 14 collinear starts. On the structure relaxed from parallel spins, rougher runs with fewer k-points give the states these energies in meV per Fe, by the share of Fe–Fe pairs that are opposed: this order (2/3 at 3.01 Å and 1/3 at 5.22 Å), −136; 2/3 at 3.01 Å and 2/3 at 5.22 Å, −121; 1/3 at 3.01 Å and 2/3 at 5.22 Å, −92; half at 3.01 Å and half at 5.22 Å, −90; parallel, 0. With each relaxed and with the full k-points, this state lies 144 meV per Fe below parallel spins. The list leaves out the state without moments, which lies at +495. In the list, the states at −121, −92, −90 and 0 are metals.", "This order strains the crystal by up to 0.6% and shifts atoms by up to 0.02 Å, which is averaged out in the structure above. Before that averaging, Fe has 6 O (4 at 2.03 and 2 at 2.05 Å).", "Band gap (PBE): 0.36 eV, direct. That is in the zone of the magnetic cell, which is twice as large as the crystal's primitive cell and folds its bands."]}, "run_times": {"this_calculation": ["VASP, PBE single point, 17 runs (14 atoms): from 29 s (3×3×3 k-mesh, spin-polarised, light settings) to 4.3 min (5×5×5 k-mesh, spin-polarised, light settings) on 16 vCPUs, summing to 26 min.", "VASP, PBE single point, 5 runs (28 atoms, spin-polarised): from 1.9 min to 4.0 min (both of those: 54 k-points, light settings) on 32 vCPUs, summing to 15 min.", "The learned potential PET-OMat, finite-difference Hessian to precondition DFT's relaxation, 7 runs: from 8 s (14 atoms) to 11 s (28 atoms) on 4 vCPUs (AMD EPYC), summing to 63 s.", "VASP, PBE relaxation, 4 runs (14 atoms, 5×5×5 k-mesh): from 1.9 min (4 steps) to 5.7 min (spin-polarised, 4 steps) on 16 vCPUs, summing to 15 min.", "VASP, PBE relaxation, 3 runs (28 atoms, spin-polarised): from 12 min (150 k-points, 2 steps) to 27 min (64 k-points, 7 steps) on 32 vCPUs (AMD EPYC), summing to 53 min.", "VASP, PBE single point with band energies (28 atoms, 64 k-points, bands at 78 k-points, spin-polarised): 28 min on 32 vCPUs (AMD EPYC).", "Together these used 62 vCPU-hours."]}}